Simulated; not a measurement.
{"stack_from_the_bottom_up": "Ru(0001) | about 10 Å of melt-quenched W2B | Ru(0001)", "subject": "The electrical resistance and the adhesion of a thin melt-quenched film between two conductors, as at the floor of a via in a chip's wiring.", "series": ["Conductors on both sides of about 10 Å of melt-quenched W2B (what changes is the conductor)", "Liners between two crystals of Ru(0001) (what changes is the liner, which is one sheet, a film of about 1 nm, or a few such films)"], "method": {"structure": "Plane-wave PAW r²SCAN in our DFT code, at 0 K, with a smooth cutoff centred on 450 eV and no spin–orbit coupling. The slab has 177 atoms and 76 Å², with vacuum beyond it and a dipole correction. Its crystals share one plane lattice, at which each bulk was relaxed along the normal. Each lead's outer planes keep that bulk's spacing, and the upper ones move as one block. The rest was relaxed with 12 k-points in the plane and 0.2 eV of Gaussian smearing, without spin.", "search": "The film's atoms were placed at random and heated to 4750 K between frozen leads, at a chosen density, on the learned potential PET-MAD-XS. It was cooled at once or within up to 7 ps (with every mass set to 40 u), and then briefly warmed to 700 K with the leads and its thickness free. Of 45 such quenches, PET-MAD picked the lowest that kept both leads whole and were nowhere much ordered, or else the least ordered. r²SCAN relaxed 3, which can order one further, and its lowest is given. So they're small samples of a very fast quench, chosen against order, and neither the film's lowest form nor a deposited film.", "resistance": "Landauer transmission at zero bias between two semi-infinite perfect crystals, from plane-wave PAW DFT in our DFT code, in r²SCAN, PBEsol and LAK (the meta-GGA of Lebeda, Aschebrock and Kümmel), all on one structure. The junction's potential comes from a slab of 309 atoms, with about 15 Å or more of each crystal, k-points that span 38 Å or more, a Gaussian smearing of 0.1 eV and no search for lower electronic states. Each crystal's potential comes from a bulk run of its own. The plane waves fade out smoothly around 450 eV in r²SCAN, 360 eV in PBEsol and 570 eV in LAK. The conductance per area, G, is averaged over the electrons' energies at 300 K, with the atoms at rest, and is summed over 74 inequivalent k-points in r²SCAN, on a fixed mesh of 12×12. With G₁ and G₂ the perfect crystals' ballistic conductances, the specific resistance is 1/G − (1/G₁ + 1/G₂)/2, a formula that takes the arriving electrons' directions to be randomised. 1 fΩ m² is 10⁻¹⁵ Ω m².", "adhesion": "The stack is parted at the weakest rigid cut that was found, which may run through the film, along one of its faces or just inside a lead. The rigid work of separation leaves each half's atoms as they were. The potentials ranked 73 partings, and r²SCAN their best 3. The relaxed work is the same cut's, and is lowered by any energy that the quenched film frees by rearranging, so that cut or another may relax to much less. The whole film is also parted rigidly from each lead, which strips off any of its light atoms that have bonded to that lead, and can leave one with no neighbour. Each half keeps the stack's plane lattice, and for the relaxed work was shaken and relaxed by r²SCAN, with no search for reconstructions. The energies are single points with 24 k-points and 0.15 eV of smearing, extrapolated to none, each with a search for lower electronic states, which tries other magnetic orders in r²SCAN only. PBEsol and RPBE use r²SCAN's structures, scaled evenly to their own mean volume of the two leads."}, "checks_and_errors": {"resistance": "This method missed its lab check. On sharp joins of 27 pairs of elemental metals, the main method differed from the resistances measured in cold, mostly sputtered multilayers by a factor of 1.8 on average, with 16 too high, and several off by over threefold. A magnet counted by a quarter of the sum of its two spins' resistances. Without the 4 pairs that mix most in those samples the mean factor was 1.6. Where two pairs' measurements differ by over 75%, it ordered them rightly 83% of the time. Through a layer of h-BN it was many orders of magnitude under the one measurement, whose transferred sheet may not have been in clean contact. We found no usable measurement for a conducting liner, a residue or a compound's join. As a second code, SIESTA with TBtrans repeated 88 of our smaller junctions in PBEsol, on the same structures and by the same formula. Of those, 53 had a liner or residue, and 81 were drawn at random. It gave no result on 2 more. It hadn't finished 2 more. Our DFT code's whole resistance differed from SIESTA's by a median 1.9%, and by at most 17%.", "adhesion": "Works of adhesion missed our lab check, on 12 similar pairs, nearly all with Cu. Clean cells at 0 K differed from the measurements, most of which were made hot, by 99% of their size on average (10 too high).", "our_tests_of_these_stacks": "In 12 stacks without a quenched film, longer leads with refined k-points moved the resistance by under 4%, but by 9% through graphene, and in eight denser k-points moved the work by under 1%. The other samples show how much the arrangement matters. No wider repeat or slower quench was tried.", "limits": "Each sample is one small periodic patch, whose atoms are at rest. Semilocal functionals can make an oxide or a nitride conduct too well."}, "layers_in_r²SCAN": {"lower Ru": {"crystal": "hcp", "surface_cells": 12, "principal_strains_in_the_plane_percent": [0.0, 0.0], "strain_along_the_normal_percent": 0.0}, "W2B": {"atoms": {"W": 38, "B": 19}, "atoms_per_nm2": 75.0, "range_of_their_heights_A": 8.7}, "upper Ru": {"crystal": "hcp", "surface_cells": 12, "principal_strains_in_the_plane_percent": [0.0, 0.0], "strain_along_the_normal_percent": 0.0, "least_angle_between_its_closest_rows_and_those_of_the_crystal_below_deg": 0}}, "resistance": {"by_method": {"r²SCAN": {"specific_resistance_fOhm_m2": 2.32, "conductance_per_fOhm_m2": 0.344, "perfect_crystal's_ballistic_conductance_per_fOhm_m2": 1.69, "percent_of_channels_reflected": 79.7, "change_in_the_resistance_on_every_other_k_point_percent": -0.5}, "PBEsol": {"specific_resistance_fOhm_m2": 2.24, "conductance_per_fOhm_m2": 0.353, "perfect_crystal's_ballistic_conductance_per_fOhm_m2": 1.68, "percent_of_channels_reflected": 79.0, "change_in_the_resistance_on_every_other_k_point_percent": -0.4}, "LAK": {"specific_resistance_fOhm_m2": 2.4, "conductance_per_fOhm_m2": 0.3341, "perfect_crystal's_ballistic_conductance_per_fOhm_m2": 1.7, "percent_of_channels_reflected": 80.3, "change_in_the_resistance_on_every_other_k_point_percent": -0.6}}, "range_across_methods_as_percent_of_their_mean": 7.2, "what_it_adds_to_a_via_of_10_by_10_nm_in_r²SCAN_ohm": 23.2}, "adhesion": {"the weakest cut": {"rigid_work_of_separation_J_m2": {"r²SCAN": 5.37, "PBEsol": 5.76, "RPBE": 4.53}, "relaxed_work_of_separation_J_m2": {"r²SCAN": 4.96, "PBEsol": 5.38, "RPBE": 4.15}, "where": "The cut leaves the film whole, and tears 12 Ru from the lower lead (whose planes have 12).", "work_functions_of_the_relaxed_faces_in_r²SCAN_eV": {"lower half": 5.03, "upper half": 4.71}, "bonds_that_formed_on_parting": {"B-B": 1}}, "lower Ru | W2B": {"rigid_work_of_parting_the_whole_film_from_that_lead_J_m2": {"r²SCAN": 6.19, "PBEsol": 6.53, "RPBE": 5.43}}, "W2B | upper Ru": {"rigid_work_of_parting_the_whole_film_from_that_lead_J_m2": {"r²SCAN": 5.73, "PBEsol": 6.14, "RPBE": 5.02}}}, "other_samples": [{"r²SCAN_energy_over_the_given_form_J_m2": 0.005, "r²SCAN_specific_resistance_fOhm_m2": 2.22, "r²SCAN_rigid_work_of_separation_J_m2": 5.26, "r²SCAN_relaxed_work_of_separation_J_m2": 4.89, "notes": ["The film is disordered, apart from any layering.", "The cut leaves the film whole, and tears 12 Ru from the lower lead (whose planes have 12).", "As the halves relaxed, none of the film's 57 atoms moved by over 0.5 Å, and the furthest went 0.3 Å."]}, {"r²SCAN_energy_over_the_given_form_J_m2": 0.061, "r²SCAN_specific_resistance_fOhm_m2": 2.37, "r²SCAN_rigid_work_of_separation_J_m2": 5.33, "r²SCAN_relaxed_work_of_separation_J_m2": 4.89, "notes": ["The film is disordered, apart from any layering.", "The cut leaves the film whole, and tears 12 Ru from the upper lead (whose planes have 12).", "As the halves relaxed, 2 of the film's 57 atoms moved by over 0.5 Å, and the furthest went 0.8 Å."]}], "with_copper_for_comparison": {"Cu(111) | about 10 Å of melt-quenched W2B | Cu(111)": {"specific_resistance_fOhm_m2": {"r²SCAN": 2.28, "PBEsol": 2.19, "LAK": 2.39}, "rigid_work_of_separation_J_m2": {"r²SCAN": 3.09, "PBEsol": 3.24, "RPBE": 2.19}, "notes": ["The cut leaves the film whole, and tears 28 Cu from the lower lead (whose planes have 14)."]}}, "bonds_and_charges_in_r²SCAN": {"W2B": {"its_atoms": {"B": {"atoms": 19, "mean_bader_charge_e": -0.81}, "W": {"atoms": 38, "mean_bader_charge_e": 0.48}}, "their_neighbours": {"B-B": {"shortest_A": 1.72, "within_2.02_A": {"for_each_atom": 0.6, "mean_A": 1.78}}, "B-Ru": {"shortest_A": 2.03, "within_2.75_A": {"for_each_atom": 1.3, "mean_A": 2.28}}, "B-W": {"shortest_A": 2.12, "within_2.75_A": {"for_each_atom": 6.1, "mean_A": 2.39}}, "W-B": {"shortest_A": 2.12, "within_2.75_A": {"for_each_atom": 3.1, "mean_A": 2.39}}, "W-Ru": {"shortest_A": 2.56, "within_3.48_A": {"for_each_atom": 1.5, "mean_A": 2.82}}, "W-W": {"shortest_A": 2.57, "within_3.48_A": {"for_each_atom": 9.1, "mean_A": 2.9}}}, "the_leads'_atoms_that_it_touches_beyond_that_range": {"Ru": {"atoms": 24, "mean_bader_charge_e": -0.12}}}, "the leads' deeper relaxed planes": {"lower Ru": {"Ru": {"atoms": 24, "mean_bader_charge_e": 0.0}}, "upper Ru": {"Ru": {"atoms": 24, "mean_bader_charge_e": 0.0}}}, "net_bader_charge_e_per_nm2": {"lower Ru": -2.1, "W2B": 3.8, "upper Ru": -1.7}}, "notes": ["The film is disordered, apart from any layering: in its most ordered slice of 16 heavy atoms, the strongest Bragg peak off the normal has 0.78 of a lattice's amplitude, against 0.68 for random places.", "Of its 19 B atoms, the lower lead bonds to 4 and the upper to 5. So its formula is only what was put in, and its own metal has less B to itself than in bulk W2B.", "As the halves relaxed, 1 of the film's 57 atoms moved by over 0.5 Å, and the furthest went 0.8 Å.", "r²SCAN found moments of up to 0.7 μB in the rigid upper half, counting the slab's far faces. The other methods' single points lost them, so those moments may be an artefact of r²SCAN."], "structure": {"about": "The relaxed slab. Its first 24 atoms and its next 24 are perfect crystal, which the lower and the upper lead continue.", "cell_A": [[9.3677, 0.0, 0.0], [-4.6838, 8.1127, 0.0], [0.0, 0.0, 42.0]], "atoms_A": [["Ru", 0.0, 0.0, 8.631], ["Ru", 0.0, 2.704, 8.631], ["Ru", 0.0, 5.408, 8.631], ["Ru", 4.684, 0.0, 8.631], ["Ru", 4.684, 2.704, 8.631], ["Ru", 4.684, 5.408, 8.631], ["Ru", -2.342, 6.761, 8.631], ["Ru", 2.342, 1.352, 8.631], ["Ru", 2.342, 4.056, 8.631], ["Ru", 2.342, 6.761, 8.631], ["Ru", 7.026, 1.352, 8.631], ["Ru", -2.342, 4.056, 8.631], ["Ru", -3.903, 6.761, 6.5], ["Ru", 0.781, 1.352, 6.5], ["Ru", 0.781, 4.056, 6.5], ["Ru", 0.781, 6.761, 6.5], ["Ru", 5.464, 1.352, 6.5], ["Ru", 5.464, 4.056, 6.5], ["Ru", -1.561, 5.408, 6.5], ["Ru", 3.123, 0.0, 6.5], ["Ru", 3.123, 2.704, 6.5], ["Ru", 3.123, 5.408, 6.5], ["Ru", 7.806, 0.0, 6.5], ["Ru", -1.561, 2.704, 6.5], ["Ru", 4.1, 0.91, 33.114], ["Ru", 4.1, 3.614, 33.114], ["Ru", 4.1, 6.319, 33.114], ["Ru", 8.784, 0.91, 33.114], ["Ru", -0.584, 3.614, 33.114], ["Ru", -0.584, 6.319, 33.114], ["Ru", 1.758, 7.671, 33.114], ["Ru", 6.442, 2.262, 33.114], ["Ru", 6.442, 4.966, 33.114], ["Ru", -2.925, 7.671, 33.114], ["Ru", 1.758, 2.262, 33.114], ["Ru", 1.758, 4.966, 33.114], ["Ru", 3.32, 2.262, 35.245], ["Ru", 3.32, 4.966, 35.245], ["Ru", 3.32, 7.671, 35.245], ["Ru", 8.004, 2.262, 35.245], ["Ru", -1.364, 4.966, 35.245], ["Ru", -1.364, 7.671, 35.245], ["Ru", 5.662, 0.91, 35.245], ["Ru", 5.662, 3.614, 35.245], ["Ru", 5.662, 6.319, 35.245], ["Ru", 0.978, 0.91, 35.245], ["Ru", 0.978, 3.614, 35.245], ["Ru", 0.978, 6.319, 35.245], ["Ru", -3.863, 6.836, 14.937], ["Ru", 0.781, 1.339, 15.121], ["Ru", 0.842, 4.035, 15.235], ["Ru", 0.812, 6.702, 14.927], ["Ru", 5.453, 1.342, 15.032], ["Ru", 5.47, 4.045, 15.112], ["Ru", -1.593, 5.428, 15.085], ["Ru", 3.099, 0.008, 14.98], ["Ru", 3.117, 2.693, 15.191], ["Ru", 3.108, 5.413, 14.849], ["Ru", 3.089, 8.054, 14.959], ["Ru", 7.791, 2.701, 15.081], ["Ru", -0.004, 0.039, 12.882], ["Ru", 0.01, 2.709, 12.972], ["Ru", -0.016, 5.378, 12.887], ["Ru", 4.684, 0.001, 12.868], ["Ru", 4.671, 2.709, 12.905], ["Ru", 4.713, 5.407, 12.838], ["Ru", -2.324, 6.755, 12.849], ["Ru", 2.326, 1.379, 12.903], ["Ru", 2.324, 4.02, 12.875], ["Ru", 2.325, 6.772, 12.795], ["Ru", 7.016, 1.361, 12.886], ["Ru", -2.353, 4.059, 12.929], ["Ru", -3.903, 6.769, 10.747], ["Ru", 0.776, 1.364, 10.76], ["Ru", 0.771, 4.044, 10.768], ["Ru", 0.761, 6.754, 10.741], ["Ru", 5.462, 1.36, 10.757], ["Ru", 5.47, 4.043, 10.757], ["Ru", -1.562, 5.399, 10.744], ["Ru", 3.114, 0.01, 10.757], ["Ru", 3.122, 2.699, 10.765], ["Ru", 3.123, 5.395, 10.745], ["Ru", 7.805, 0.013, 10.738], ["Ru", -1.556, 2.706, 10.76], ["Ru", 3.295, 2.234, 26.731], ["Ru", 3.411, 4.96, 26.729], ["Ru", 3.31, 7.678, 26.606], ["Ru", 8.007, 2.225, 26.76], ["Ru", -1.355, 4.954, 26.841], ["Ru", -1.384, 7.704, 26.725], ["Ru", 5.654, 0.905, 26.719], ["Ru", 5.723, 3.599, 26.196], ["Ru", 5.639, 6.305, 26.692], ["Ru", 0.986, 0.911, 26.728], ["Ru", 1.003, 3.633, 26.774], ["Ru", 1.015, 6.325, 26.824], ["Ru", 4.109, 0.909, 28.874], ["Ru", 4.135, 3.607, 28.847], ["Ru", 4.101, 6.332, 28.833], ["Ru", 8.786, 0.889, 28.84], ["Ru", -0.57, 3.596, 28.891], ["Ru", -0.575, 6.33, 28.901], ["Ru", 1.788, 7.696, 28.85], ["Ru", 6.421, 2.292, 28.818], ["Ru", 6.414, 4.955, 28.878], ["Ru", -2.928, 7.66, 28.857], ["Ru", 1.764, 2.256, 28.868], ["Ru", 1.786, 4.964, 28.885], ["Ru", 3.329, 2.266, 30.993], ["Ru", 3.336, 4.965, 30.989], ["Ru", 3.326, 7.669, 30.992], ["Ru", 8.0, 2.253, 30.989], ["Ru", -1.366, 4.962, 30.997], ["Ru", -1.366, 7.678, 30.993], ["Ru", 5.669, 0.916, 30.992], ["Ru", 5.668, 3.612, 30.975], ["Ru", 5.662, 6.318, 30.99], ["Ru", 0.977, 0.909, 30.986], ["Ru", 0.985, 3.617, 30.998], ["Ru", 0.991, 6.324, 30.994], ["B", -1.659, 3.106, 22.695], ["W", -2.101, 5.306, 22.865], ["W", 1.294, 7.667, 19.415], ["B", 4.808, 5.661, 16.434], ["B", 2.728, 5.551, 22.48], ["W", 0.522, 4.341, 22.313], ["W", -1.21, 6.582, 20.743], ["W", 1.645, 2.322, 24.506], ["W", 2.152, 6.015, 17.228], ["W", 1.975, 5.214, 24.588], ["W", 3.28, 0.785, 19.052], ["B", -1.3, 7.392, 23.036], ["W", -0.515, 6.272, 24.739], ["W", -0.058, 7.762, 17.086], ["B", -2.617, 5.465, 19.269], ["W", -3.176, 7.696, 24.402], ["W", 0.918, 7.1, 22.466], ["W", 4.454, 7.844, 17.239], ["B", 1.22, 1.163, 18.273], ["W", 2.63, 0.92, 21.917], ["W", 3.418, 7.26, 21.103], ["B", 3.723, 4.33, 16.577], ["W", 6.531, 1.352, 21.624], ["W", 4.449, 5.346, 18.561], ["W", -2.308, 4.171, 17.326], ["W", -0.655, 3.525, 24.642], ["B", 5.914, 3.873, 19.227], ["W", 0.033, 5.09, 18.909], ["W", 1.203, 2.565, 20.233], ["B", 2.74, 1.21, 16.806], ["B", -2.578, 5.291, 25.132], ["W", 4.09, 0.917, 24.441], ["W", -2.506, 6.863, 17.395], ["B", 1.414, 7.592, 24.943], ["B", 5.828, 3.403, 22.681], ["W", 4.824, 5.19, 24.037], ["W", 8.416, 1.152, 19.473], ["W", 6.789, 1.619, 24.315], ["W", 5.231, 5.158, 21.146], ["B", -0.304, 1.122, 24.897], ["W", 6.942, 1.074, 17.168], ["W", -0.166, 2.694, 17.364], ["B", -3.909, 7.19, 22.316], ["W", 3.284, 3.364, 22.661], ["B", 3.592, 3.473, 25.016], ["W", 4.38, 2.729, 20.316], ["B", 4.605, 0.454, 20.855], ["B", 6.438, 2.178, 19.199], ["W", 3.419, 7.467, 23.744], ["W", 2.342, 5.03, 20.293], ["W", 4.834, 2.538, 17.467], ["W", -1.628, 3.617, 20.474], ["W", 2.313, 3.319, 17.962], ["W", -3.577, 7.652, 19.942], ["B", -0.136, 5.313, 16.652], ["W", -0.048, 1.422, 22.368], ["B", 5.024, 2.945, 24.162]]}, "run_times": ["r²SCAN relaxation of a bulk crystal, in our DFT code (2 atoms): 7 s on 8 vCPUs (AMD EPYC).", "r²SCAN relaxation of the bulk crystals on their common plane lattice, in our DFT code (2 atoms): 12 s on 16 vCPUs (AMD EPYC).", "melting and quenching of the film with the learned potentials PET-MAD-XS and PET-MAD (177 atoms): 1,185 s on 16 vCPUs (AMD EPYC).", "r²SCAN relaxation of the stack, in our DFT code, 3 runs (177 atoms): 32 to 76 s each on one H200.", "r²SCAN single point, in our DFT code, 26 runs (48 to 177 atoms): 32 to 201 s each on one H200.", "search for the weakest rigid cut with the learned potentials PET-MAD-XS and PET-MAD, 3 runs (177 atoms): 110 to 131 s each on 16 vCPUs (AMD EPYC).", "r²SCAN relaxation of one of the parted halves, in our DFT code, 7 runs (48 to 129 atoms): 8 to 36 s each on one H200.", "PBEsol relaxation of a bulk crystal, in our DFT code (2 atoms): 10 s on 8 vCPUs (AMD EPYC).", "PBEsol single point, in our DFT code, 9 runs (48 to 177 atoms): 15 to 50 s each on one H200.", "RPBE relaxation of a bulk crystal, in our DFT code (2 atoms): 7 s on 8 vCPUs (AMD EPYC).", "RPBE single point, in our DFT code, 9 runs (48 to 177 atoms): 16 to 58 s each on one H200.", "r²SCAN transmission in our DFT code, 3 runs (309 atoms): 179 to 197 s each on one H200.", "PBEsol transmission in our DFT code (309 atoms): 141 s on one H200.", "LAK transmission in our DFT code (309 atoms): 215 s on one H200."]}